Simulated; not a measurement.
{"formula": "Nb14PtSn", "space_group": "Cmmm", "property": "Mössbauer parameters", "of": {"nucleus": "119Sn"}, "method": {"name": "r²SCAN", "program": "dft", "known_error": "In our tests its isomer shifts missed 27 measured ones by 0.12 mm/s on average, and its splittings were typically a quarter off, and too large for tin(II)."}, "notes": ["The parameters are for atoms at rest. Velocities are for the γ ray of 23.87 keV. The splitting has the sign of eQVzz, for the excited level's tabulated quadrupole moment Q of −132 mb (Stone, IAEA, INDC(NDS)-0833, 2021).", "The isomer shift is against CaSnO₃ or SnO₂, from the density at the nucleus by a straight line that is fitted to the measured shifts of 27 sites. How well it ranks similar crystals hasn't been tested.", "Spin–orbit coupling is left out, which can move the gradients at and beside Pt and Sn. In our tests it moved some heavy elements' by next to nothing, and Bi's in Bi₂Se₃ by over half.", "Where the asymmetry is near 1, the signs and Vzz's axis say little."], "structure": {"cell": {"a": 6.843, "b": 9.207, "c": 9.137}, "sites": [["Nb", "2a", 0, 0, 0], ["Nb", "2b", 0.5, 0, 0], ["Nb", "4e", 0.25, 0.25, 0], ["Nb", "4f", 0.25, 0.25, 0.5], ["Nb", "8n", 0, 0.2458, 0.2564], ["Nb", "8o", 0.2598, 0, 0.2479], ["Pt", "2c", 0.5, 0, 0.5], ["Sn", "2d", 0, 0, 0.5]], "relaxed_in": "r²SCAN", "starting_structure": "a calculated one from the Alexandria database"}, "values": {"sites": {"Sn": {"isomer_shift_mm_per_s": 1.54, "quadrupole_splitting_mm_per_s": -0.18, "Vzz_1e21_V_per_m2": 1.94, "asymmetry": 0.94, "Vzz_axis": "along c"}}}, "ground_state": {"method": "r²SCAN", "program": "dft", "energy_above_hull_meV_per_atom": 50, "magnetic_order": "none"}, "notes_on_the_results": {"notes": ["By Löwdin's projections, Sn's valence shell holds 1.21 s and 3.04 p electrons, of which the p orbital along the axis of Vzz holds 1.00 electrons, and the two across it 1.02 each on average. These counts move charge from anions to cations, so they compare only between sites with like neighbours, and to about 0.03 electron. In our tests an imbalance of under 0.2 electron followed the gradient poorly. In a few test crystals an s electron was worth about +3.6 mm/s of shift, and a p electron −0.4."]}, "run_times": {"this_property": ["r²SCAN single point with electric field gradients, 2 runs (16 atoms): 14 s (360 k-points) and 24 s (847 k-points) on 16 vCPUs (AMD EPYC).", "r²SCAN single point (16 atoms, 768 k-points): 61 s on 16 vCPUs (Intel Xeon).", "Together these used 26 vCPU-minutes."]}}